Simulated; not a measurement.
{"formula": "HfSnSi2O7", "space_group": "C2", "property": "point defect", "of": {"defect": "Al on Si's site"}, "method": {"name": "r²SCAN supercell at one k-point, searched from several starting structures in PBEsol, corrected for its size, and set against HSE06's band edges", "program": "VASP 6.6.1, with our DFT code for the band edges and the permittivity, and pydefect 0.10.1 for the correction", "known_error": "Twenty-four acceptors' levels were 0.26 eV from measured ones on average, and mostly too deep, and localised holes were up to 0.8 eV too deep; formation energies were 0.5 eV off for Schottky and Frenkel pairs, nearly all in halides, and a like calculation of neutral oxygen vacancies was 0.8 eV off."}, "notes": ["Charges from +1 to −1 were calculated, in a supercell of 88 atoms whose images lie 10.6 Å apart. There, at one mean-value k-point, away from Γ, VASP relaxed nine defect structures with PBEsol, and then, with r²SCAN, the best at each charge that the defect held. A relaxation stops, often at its first step in the second functional, once it is predicted to gain under 4 meV more in the first or 8 meV in the second, and that gain is counted. One that runs out of steps may have up to 50 meV left. The size correction (after Kumagai and Oba) uses a static permittivity of 11 to 68 by axis.", "This Al has no valence electron left to give once the defect's charge is −1, so at +1 the further holes are on the host's atoms. Only the nearest neighbours are listed, so longer bonds may be left out. HSE06 often makes so wide a gap too narrow, by a few tenths of an eV or, in the widest, by over 2 eV, so levels may lie further from one edge or both than is given, and one just inside the true gap may be missed. The edges' error also passes into the formation energies of charged states, and of those with a shallow or localised carrier.", "The remaining notes are on the crystal's structure and ground state.", "The gap in r²SCAN is typically 20 to 30% too narrow, by our tests."], "caution": "Some of these results are doubtful; see the notes after them.", "values": {"host_band_gap_eV": 4.16, "stable_charges": [1, 0, -1], "transition_levels": [{"charges": "+1/0", "above_valence_band_eV": null, "below_conduction_band_eV": null}, {"charges": "0/-1", "above_valence_band_eV": null, "below_conduction_band_eV": null}], "formation_energy_with_fermi_level_at_valence_band_top_eV": {"+1": -0.67, "0": null, "-1": 1.62}, "formation_energy_with_fermi_level_in_mid_gap_eV": -0.46, "growth_for_these_energies": {"favours_the_defect": "most", "chemical_potentials_from_elements_at_0_K_eV": {"Al": -4.09, "Si": -3.46}, "in_equilibrium_with": ["the phases into which the crystal would decompose, in its place", "elemental Sn", "solid SiO₂ from the Materials Project", "solid SnO₂ from the Materials Project", "solid Al₂SiO₅ from the Materials Project"]}, "unpaired_electrons": {"+1": 0, "0": 1, "-1": 0}}, "structure": {"cell": {"a": 7.013, "b": 8.667, "c": 4.661, "beta": 100.49}, "sites": [["Hf", "2a", 0, 0, 0], ["Sn", "2a", 0, 0.3931, 0], ["Si", "4c", 0.2111, 0.6812, 0.428], ["O", "2b", 0, 0.6268, 0.5], ["O", "4c", 0.1373, 0.1926, 0.2632], ["O", "4c", 0.1808, 0.8404, 0.2381], ["O", "4c", 0.2081, 0.0447, 0.7575]], "relaxed_in": "r²SCAN", "starting_structure": "a calculated one from the Open Quantum Materials Database"}, "ground_state": {"method": "r²SCAN", "program": "our DFT code", "energy_above_hull_meV_per_atom": 97, "magnetic_order": "none"}, "notes_on_the_results": {"notes": ["Aligned by the mean electrostatic potential, HSE06's valence-band top lies 0.46 eV below r²SCAN's, and its conduction-band bottom 0.28 eV above r²SCAN's, whose gap is 3.42 eV with the supercell's settings. These values leave out spin–orbit coupling, which narrows the ground state's gap by 0.04 eV. Unless it is said below, a deep level stays put while those edges move, so its depth changes by that edge's shift.", "The charges' crossing (+1/−1) lies 1.14 eV above the valence-band top.", "At a charge of −1, it has 4 O at 1.74 to 1.77 Å, where Si had 4 O at 1.63 Å. At a charge of +1, it has 4 O at 1.75 to 1.82 Å, where Si had 4 O at 1.63 Å. At a charge of 0 the defect has the localised hole. 50% of its orbital is on one Sn, with 27% in all on three O nearby. The Sn's 4 bonds to O, of 2.18 to 2.49 Å, shorten by between 0.08 and 0.26 Å. The Sn moves 0.22 Å relative to those neighbours.", "These energies put the crystal 97 meV per atom above its competing phases of other formulas, so it is taken as level with them, which narrows the chemical potentials' range or fixes them.", "The following capture's numbers are only for information, and aren't settled, since the energy of one of its two charges isn't. At a charge of 0 the defect can capture an electron from the conduction-band bottom, which frees 2.86 eV. The atoms then move, by 3.3 amu^½ Å in mass-weighted distance, and give 1.28 eV to phonons, so the emission peaks at 1.58 eV. Of that relaxation, 0.38 eV is the correction for the cell's size, mostly for the ions' polarisation beyond it. The motion and its forces are only those within the cell. By the forces that set off that motion, the phonons' mean energy is 66 meV, and so the Huang–Rhys factor is 20. That makes the band 0.68 eV wide at half its height in the cold, and 0.74 eV at 300 K. The two states' parabolas cross 0.48 eV up, which is the classical barrier to capture without light. Any error in HSE06's gap passes into these energies.", "A hole traps itself beside it by 1.30 eV, and in the perfect crystal by 1.29 eV, so the defect hardly binds it, and the energy and levels at a charge of 0 aren't counted.", "These numbers aren't settled, and are only for information. With the Fermi level at the valence-band top, the formation energy came out at 0.32 eV at a charge of 0. A localised carrier's energy is from an orbital of the distorted cell without it, and moves with its band edge from r²SCAN to HSE06. Counted from the valence-band top, the runs put the level (+1/0) at 0.98 eV and the level (0/−1) at 1.30 eV.", "O₂ is taken as no richer than at 1000 K and 1 bar, and all else is at 0 K. With the Fermi level less than 0.67 eV above the valence-band top, or less than 2.55 eV below the conduction-band bottom, its energy is below zero, so it would form until it had pushed the Fermi level back. No growth is in equilibrium with so unstable a crystal. Its own atoms' chemical potentials are on average 0.10 eV higher than those that are used, and one element's may be many times that, which would shift the formation energies, but not the levels."]}, "run_times": {"this_property": ["Our DFT code, r²SCAN single point (11 atoms, 75 k-points): 14 s on 4 vCPUs (Intel Xeon).", "Our DFT code, HSE06 single point (11 atoms, 36 k-points): 23 s on 16 vCPUs (AMD EPYC).", "Our DFT code, r²SCAN single point with band energies (11 atoms, 196 k-points, bands at 4 k-points): 20 s on 4 vCPUs (Intel Xeon).", "Our DFT code, r²SCAN DFPT Γ-point phonons, permittivity and Born charges with their ground state (11 atoms, 75 k-points, further k-points of its own for the field's response): 23 s on 16 vCPUs (AMD EPYC).", "pydefect, finite-size charge corrections, 14 runs: 2 to 4 s each on 4 vCPUs (AMD EPYC), summing to 38 s.", "Its runs, timed or not, include those on the perfect crystal, and any on an element, but not those behind its hull of competing phases."]}}